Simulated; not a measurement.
{"formula": "Y2MnNi4Ge3", "space_group": "P-4m2", "property": "orbital make-up of the electronic states", "method": {"name": "r²SCAN, with Löwdin's projections of the states", "program": "our DFT code", "known_error": "In our tests on 61 crystals, our DFT code and VASP agreed within 0.05 eV on a centre and 1 point on a share nine times in ten, but another choice of orbitals often changes a share by 10 to 60% of itself, and typically moves a centre by 0.1 eV, or by 0.3 for an early metal's d and 0.7 for a metal's p."}, "notes": ["Our DFT code projects the states on free atoms' orbitals, made orthogonal by Löwdin's method, and our own script averages over energy, so counts and shares are approximate.", "A shell's centre is the mean energy of the middle 80% of its filled states, over all its element's atoms, and its marks are the means around their 10% and 90% points. Its count includes its share of the bonds, so a formally empty shell has one too.", "Energies are from the Fermi level, and states are counted down to −12 eV, or −17 for Y 4d, Ge 4s and Ge 4p. A shell may have gaps between its marks, so its centre is a mean and needn't be a level. Weight in a distant band can pull a mark far out, and the centre too.", "Densities of states are of both spins, and are converged to about 5%, except beside narrow peaks and in dips. Those at the Fermi level are averaged over about 0.1 eV, so beside a steep edge they take in its tail.", "The rest of the states lies in shells that aren't named, such as most elements' outer s, or in no orbital, as between the atoms. Most metals' empty p shells aren't projected on, so their neighbours' counts and shares take in part of that weight.", "The d shell of Y is wide enough to take in part of the neighbours' states, so its weight in the filled states and at the Fermi level can be too high.", "The remaining notes are on the crystal's structure and ground state.", "r²SCAN can give a metal moments that are too large, or that the real one lacks, and can choose the wrong order."], "caution": "The crystal's structure or ground state is in some doubt; see the notes after the results.", "values": {"filled_shells": {"Y 4d": {"electrons_per_atom": 2.2, "centre_eV": -2.59, "lower_mark_eV": -7.5, "upper_mark_eV": -0.3}, "Mn 3d": {"electrons_per_atom": 5.6, "centre_eV": -3.02, "lower_mark_eV": -4.4, "upper_mark_eV": -1.1}, "Ni 3d": {"electrons_per_atom": 8.9, "centre_eV": -2.12, "lower_mark_eV": -3.5, "upper_mark_eV": -1.0}, "Ge 4s": {"electrons_per_atom": 1.4, "centre_eV": -9.29, "lower_mark_eV": -10.4, "upper_mark_eV": -5.2}, "Ge 4p": {"electrons_per_atom": 3.3, "centre_eV": -3.44, "lower_mark_eV": -5.3, "upper_mark_eV": -0.7}}, "states_at_the_fermi_level_per_eV_per_atom": 0.61, "mean_states_per_eV_per_atom_in_ranges_from_the_fermi_level": {"−1.5 to 0 eV": 0.79, "−0.3 to 0 eV": 0.76, "0 to 0.3 eV": 0.55, "0 to 1.5 eV": 0.48}, "shares_at_the_fermi_level_percent": {"Ni 3d": 37, "Y 4d": 25, "Ge 4p": 19, "Mn 3d": 7, "Ge 4s": 1, "the rest": 11}, "states_at_the_fermi_level_per_eV_per_atom_of_its_element": {"Y 4d": 0.78, "Mn 3d": 0.41, "Ni 3d": 0.56, "Ge 4s": 0.027, "Ge 4p": 0.38}}, "structure": {"cell": {"a": 4.019, "c": 9.775}, "sites": [["Y", "2g", 0, 0.5, 0.256], ["Mn", "1a", 0, 0, 0], ["Ni", "1c", 0.5, 0.5, 0.5], ["Ni", "1d", 0, 0, 0.5], ["Ni", "2g", 0, 0.5, 0.8676], ["Ge", "1b", 0.5, 0.5, 0], ["Ge", "2g", 0, 0.5, 0.6298]], "relaxed_in": "r²SCAN", "starting_structure": "a calculated one from the Alexandria database"}, "ground_state": {"method": "r²SCAN", "program": "our DFT code", "energy_above_hull_meV_per_atom": 26, "magnetic_order": "antiferromagnetic"}, "notes_on_the_results": {"notes": ["Within 1.5 eV of the Fermi level the density of states, per eV and atom and averaged over about 0.1 eV, is highest (1.88) at the lower end of that range. Within 1.5 eV of the Fermi level it is lowest (0.31) at +1.45 eV.", "The remaining notes are on the crystal's structure and ground state.", "Against the structure on which the magnetic orders were first compared, the lowest one's relaxation strains the crystal by up to 2.5% and shifts atoms by up to 0.05 Å."]}, "run_times": {"this_property": ["Our DFT code, r²SCAN single point with density of states (20 atoms, 144 k-points, 1,008-point k-mesh for the density of states, spin-polarised): 3.2 min on 16 vCPUs (AMD EPYC)."]}}